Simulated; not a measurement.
{"formula": "Ca2H3Br", "space_group": "P-3m1", "property": "effective masses", "method": {"name": "r²SCAN without spin–orbit coupling or phonons, as the bare bands' conductivity masses, averaged over each edge's carriers at 300 K", "program": "The DFT code and BoltzTraP2 26.3.1", "known_error": "In our tests against HSE06 with spin–orbit coupling, r²SCAN's mean masses were 8% off for the electrons of 12 semiconductors and 13% off for the holes of nine, which were mostly too light."}, "notes": ["A carrier's mass is the harmonic mean over directions.", "The distance to the next band is the least at one k-point, among the states within 0.1 eV of the edge.", "Coordinates of k are in the reciprocal axes of the conventional cell.", "The remaining notes are on the crystal's structure and ground state.", "The gap in r²SCAN is typically 20 to 30% too narrow, by our tests."], "values": {"electron_mass_mₑ": 0.73, "electron_masses_by_direction_mₑ": {"in the ab plane": 0.83, "along c": 0.58}, "electron_density_of_states_mass_mₑ": 2.4, "effective_density_of_conduction_states_at_300_K_per_cm3": 9.6e+19, "conduction_bottom_at": "near k = (0.17, 0.17, 0.5)", "distance_to_the_next_conduction_band_eV": 0.47, "hole_mass_mₑ": 0.29, "hole_masses_by_direction_mₑ": {"in the ab plane": 0.2, "along c": 2.1}, "hole_density_of_states_mass_mₑ": 0.41, "effective_density_of_valence_states_at_300_K_per_cm3": 6.6e+18, "valence_top_at": "A", "distance_to_the_next_valence_band_eV": "over 3"}, "structure": {"cell": {"a": 3.894, "c": 6.855}, "sites": [["Ca", "2d", "1/3", "2/3", 0.185], ["H", "1a", 0, 0, 0], ["H", "2d", "1/3", "2/3", 0.8512], ["Br", "1b", 0, 0, 0.5]], "relaxed_in": "r²SCAN", "starting_structure": "a calculated one from the Materials Project"}, "ground_state": {"method": "r²SCAN", "program": "dft", "energy_above_hull_meV_per_atom": 14, "magnetic_order": "none"}, "notes_on_the_results": {"notes": ["Holes, whose edge lies at A: 0.20 mₑ in the ab plane and 2.10 along c, with a harmonic mean of 0.29. Their density-of-states mass, with all bands and valleys, is 0.41 mₑ. At the edge's own wavevector, the next band lies 3.96 eV lower. Among the states within 0.1 eV of the edge, that vertical distance falls to about 3.37 eV."]}, "run_times": {"this_property": ["r²SCAN single point with band energies, 6 runs (6 atoms, 144 k-points): from 3 s (bands at 1 k-point) to 12 s (bands at 289 k-points) on 4 vCPUs (AMD EPYC), summing to 47 s.", "BoltzTraP2, band interpolation and Boltzmann transport (6 atoms, 4 bands, 576 irreducible k-points): 9 s on 4 vCPUs (AMD EPYC).", "Together these used 3.7 vCPU-minutes."]}}